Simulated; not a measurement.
{"material": "amorphous SiO₂/largely crystalline HfO₂ with an oxide layer of 50% Nb and 50% Zr, at 10.9×10¹⁴ cations/cm²", "family": "thinner and thicker dipole layers between amorphous silica and largely crystalline hafnia", "design": {"dopant": "Zr", "codopant": "Nb", "share": 50, "cations": 12}, "added_cations_1e14_per_cm2": {"Nb": 5.44, "Zr": 5.44}, "method": "Learned potentials made this structure. NEP89 quenched the two films, and PET-MAD relaxed them, and then, with every mass set to 25 u, melted the middle of the stack at 5000 K, held it at 3200 K for 4.5 ps, cooled it to 1400 K in 9 ps and then to 100 K, and relaxed it. r²SCAN at 500 eV (PAW, Γ point, dipole correction) then relaxed it for up to 12 steps, towards 0.12 eV/Å. Atoms tagged 0 stayed where the potentials put them, and those tagged 2 moved as one body. The undoped stacks' and crystalline oxides' values were calculated beforehand in the DFT code, with the same PAW files. A threshold shift is the vacuum step of a blank, which is the same stack with a layer of HfO₂, less this stack's. The blank's layer has as many cations as this one. What HSE06 adds to the blank is taken from a blank with eight. No cell was tested for whether bonds still join the silica to the hafnia.", "check_against_measurements": "At this dose the method failed its check. With La, Al and Y, mean shifts from the blank were 0.37 V off, where predicting no shift gives 0.29, though the three came out in the measured order. From the stack with no layer, which wasn't the check's zero, they were 0.20 V off. The measured values were interpolated or scaled from other doses, and the other elements and quantities are unchecked at this one. No measured shift was compared for Nb. No measured shift was compared for Zr.", "limits": "There is no silicon channel, gate metal or fixed charge, and the layer was put at the interface by hand. The potentials have no explicit long-range electrostatics. PET-MAD's energies favour large dipoles more than r²SCAN's do, so it probably exaggerates differences between layers. The slab's free faces can set its gap. The melt's height is fixed by an assumed volume for each oxide, which the added thickness mostly repeats.", "note": "This is one small glass. Its step scatters from glass to glass by 0.6 to 1.2 V, depending on the layer, so only the mean of many is a prediction. A state's shares are as the DFT code divides it among the atoms, and another division would give other shares.", "zero_of_the_shifts": "The blank only adds HfO₂ to HfO₂, which should shift nothing, yet its vacuum step lies 0.41 ± 0.05 V from that of the stack with no layer, for an unknown cause. So the zero of these shifts is unsure by about that much, and those from the blank were mostly more negative than the measured ones. This layer's mean shift is negative from the blank and positive from the stack with no layer, so the calculation doesn't show which way it moves a threshold.", "threshold_shift_of_all_cells_V": {"mean": -0.252, "standard_error": 0.07, "cells": 127, "mean_from_the_stack_with_no_layer": 0.148}, "r2SCAN": {"vacuum_step_hafnia_less_silica_eV": -1.486, "slab_gap_eV": 3.023, "highest_filled_state_shares": {"O": 0.95, "Si": 0.0, "Hf": 0.04, "Zr": 0.0, "Nb": 0.0}, "lowest_empty_state_shares": {"O": 0.33, "Si": 0.0, "Hf": 0.03, "Zr": 0.04, "Nb": 0.6}, "threshold_shift_V": -0.039, "largest_force_left_eV_per_angstrom": 0.109, "dopants": {"Nb": {"effective_coordination_number": 4.8, "oxygen_bond_angstrom": 1.935, "share_of_its_oxygens_on_Si": 0.32, "share_of_its_oxygens_on_Hf": 0.25}, "Zr": {"effective_coordination_number": 5.39, "oxygen_bond_angstrom": 2.089, "share_of_its_oxygens_on_Si": 0.27, "share_of_its_oxygens_on_Hf": 0.4}}, "Si_O_Si_bridges": 40, "oxygens_on_one_Si": 16, "O_O_bonds": 0}, "structure_from_the_learned_potentials": {"cell_angstrom": [10.5, 10.5, 31.0], "elements": "O O Si Si O O O O O Si O O O Si Si Si O O Si O Si O O Si O Si O Si O O O O O O O Si Si O Si O Si Si Si O O O Si Si O Si O O O O Si O O Si O O O O O O Si O O O O O Si O Hf O O O O Hf Hf Hf O O O O O Hf O Hf O Hf O O O O Hf Hf O O Hf O O O Hf Hf Hf O O O O Hf O O Hf O O Hf Hf O O O O O O O O Hf O Hf O O O O Hf O O O Hf Hf O Hf O O Hf O O O Zr Zr O Nb Nb Nb O Zr O O Nb O Zr Zr O O O O O O O O O O Nb O O O Nb O O Zr O O O O O", "tags": "010111000101001111101011001110110110000000100001010000011011101101010011221212221111212121112222121211121222112221121122122111121112122122211212111111111111111111111111111111111111111", "positions_angstrom": [[4.548, 9.423, 6.293], [9.823, 3.407, 9.387], [1.286, 8.733, 8.902], [0.251, 2.136, 9.886], [3.851, 1.2, 13.267], [6.483, 2.913, 12.0], [8.358, 1.677, 8.464], [8.595, 7.397, 7.757], [8.01, 4.345, 7.569], [4.336, 6.614, 10.276], [7.079, 8.586, 5.804], [10.164, 0.768, 10.474], [4.397, 6.359, 8.68], [4.321, 5.8, 7.184], [5.812, 8.417, 11.994], [2.792, 1.67, 14.387], [9.109, 8.943, 9.906], [7.385, 5.522, 12.624], [8.158, 6.654, 11.713], [0.946, 1.65, 8.446], [9.345, 7.501, 9.191], [2.76, 8.645, 8.215], [5.93, 1.359, 9.683], [3.992, 0.094, 12.11], [8.089, 6.135, 5.577], [7.242, 4.876, 6.224], [5.512, 10.013, 12.235], [4.372, 1.846, 9.789], [8.161, 0.042, 11.853], [6.336, 0.711, 5.322], [2.833, 6.897, 10.918], [5.206, 7.567, 13.229], [6.229, 2.314, 7.361], [5.106, 8.018, 10.592], [8.665, 5.129, 16.894], [0.662, 1.818, 6.835], [0.393, 9.435, 6.228], [3.767, 2.085, 8.295], [6.037, 2.273, 5.763], [2.039, 2.406, 6.259], [8.977, 3.139, 8.032], [6.831, 1.205, 8.361], [9.487, 9.958, 11.134], [0.237, 0.528, 5.929], [6.647, 10.227, 7.74], [4.456, 2.57, 5.622], [3.451, 2.866, 6.878], [2.587, 9.97, 16.629], [1.895, 8.942, 5.786], [0.333, 2.891, 12.769], [9.952, 2.892, 6.75], [6.951, 3.549, 5.252], [3.434, 4.455, 7.16], [9.718, 8.455, 5.634], [8.378, 7.651, 6.169], [3.65, 0.655, 10.641], [0.921, 2.836, 11.232], [3.227, 8.516, 6.641], [9.482, 9.505, 16.781], [5.256, 5.422, 10.932], [9.441, 2.104, 12.912], [3.613, 6.975, 6.313], [4.771, 4.428, 13.216], [4.236, 3.152, 10.727], [6.135, 9.835, 6.243], [8.625, 6.404, 10.178], [0.512, 7.299, 9.079], [7.372, 8.054, 11.855], [0.296, 9.447, 7.841], [5.799, 5.492, 6.618], [5.252, 3.964, 11.727], [1.598, 9.359, 10.305], [1.458, 0.152, 24.219], [5.293, 8.906, 23.739], [6.409, 7.15, 22.078], [0.09, 0.156, 25.691], [1.125, 7.13, 22.085], [9.295, 1.902, 25.319], [1.458, 7.152, 24.217], [9.295, 8.9, 25.321], [1.247, 0.154, 22.013], [6.923, 8.903, 16.43], [3.9, 0.123, 21.881], [9.197, 7.355, 21.441], [5.338, 7.155, 25.698], [7.833, 6.976, 20.02], [8.15, 0.152, 25.747], [5.291, 5.313, 18.376], [2.57, 1.902, 23.935], [10.364, 5.433, 21.566], [1.249, 1.923, 20.15], [6.717, 8.81, 20.046], [0.091, 7.155, 25.692], [8.15, 3.652, 25.746], [4.043, 8.9, 25.322], [6.707, 7.152, 24.224], [5.673, 4.773, 16.223], [0.043, 5.408, 23.734], [2.573, 0.242, 20.319], [7.818, 1.902, 23.935], [7.439, 6.529, 14.957], [1.602, 4.902, 16.003], [7.719, 3.586, 20.418], [1.458, 3.652, 24.218], [5.181, 8.921, 21.567], [8.15, 7.151, 25.748], [5.339, 0.154, 25.696], [7.819, 5.403, 23.934], [7.862, 3.858, 14.609], [5.032, 1.884, 21.654], [7.821, 8.901, 23.935], [5.339, 3.654, 25.698], [4.042, 5.401, 25.324], [6.756, 3.794, 18.375], [4.213, 9.441, 19.711], [4.043, 1.901, 25.324], [7.752, 0.279, 20.331], [3.904, 7.264, 21.441], [0.044, 8.906, 23.735], [5.292, 5.407, 23.74], [1.343, 5.323, 20.113], [0.09, 3.653, 25.69], [2.898, 3.653, 25.746], [3.881, 5.152, 19.997], [1.202, 3.67, 22.076], [10.293, 1.892, 21.592], [3.725, 1.937, 20.044], [6.708, 0.151, 24.224], [6.464, 0.081, 22.028], [9.204, 3.634, 21.884], [6.443, 3.724, 22.061], [2.898, 0.152, 25.746], [5.047, 5.475, 21.711], [0.043, 1.907, 23.733], [2.572, 8.902, 23.931], [9.153, 0.135, 21.871], [9.294, 5.402, 25.32], [6.706, 3.652, 24.224], [5.292, 1.907, 23.74], [2.506, 3.578, 20.502], [1.746, 10.291, 18.029], [2.897, 7.152, 25.745], [10.487, 8.947, 21.63], [2.57, 5.402, 23.933], [6.372, 5.476, 20.159], [6.471, 1.877, 20.286], [2.588, 6.96, 19.823], [7.594, 1.541, 12.975], [1.254, 7.335, 18.168], [0.252, 8.887, 18.314], [3.37, 4.44, 16.029], [7.538, 3.796, 16.566], [8.928, 1.948, 20.009], [5.458, 8.809, 18.138], [1.46, 2.237, 13.72], [10.478, 9.11, 12.154], [8.999, 5.466, 14.064], [7.367, 0.646, 14.831], [8.282, 7.371, 16.634], [5.617, 5.923, 14.212], [9.487, 6.657, 12.652], [3.898, 3.641, 21.971], [6.994, 0.129, 18.232], [9.963, 6.716, 15.323], [4.139, 9.69, 16.925], [1.607, 7.114, 13.428], [4.154, 7.112, 18.388], [3.706, 6.201, 15.266], [1.77, 8.698, 16.032], [8.925, 5.246, 20.036], [7.922, 0.172, 16.573], [1.492, 8.833, 20.134], [3.601, 2.812, 15.186], [8.34, 2.07, 16.835], [1.723, 8.22, 11.896], [9.151, 7.544, 18.476], [9.682, 9.654, 19.692], [1.544, 6.871, 15.346], [6.685, 6.906, 18.025], [2.974, 9.401, 12.569], [3.63, 4.166, 17.81], [2.395, 0.605, 15.509], [10.437, 4.341, 13.44]]}, "structure_after_r2SCAN": {"cell_angstrom": [10.5, 10.5, 31.0], "elements": "O O Si Si O O O O O Si O O O Si Si Si O O Si O Si O O Si O Si O Si O O O O O O O Si Si O Si O Si Si Si O O O Si Si O Si O O O O Si O O Si O O O O O O Si O O O O O Si O Hf O O O O Hf Hf Hf O O O O O Hf O Hf O Hf O O O O Hf Hf O O Hf O O O Hf Hf Hf O O O O Hf O O Hf O O Hf Hf O O O O O O O O Hf O Hf O O O O Hf O O O Hf Hf O Hf O O Hf O O O Zr Zr O Nb Nb Nb O Zr O O Nb O Zr Zr O O O O O O O O O O Nb O O O Nb O O Zr O O O O O", "tags": "010111000101001111101011001110110110000000100001010000011011101101010011221212221111212121112222121211121222112221121122122111121112122122211212111111111111111111111111111111111111111", "positions_angstrom": [[4.548, 9.423, 6.293], [9.824, 3.406, 9.394], [1.286, 8.733, 8.902], [0.28, 2.151, 9.878], [4.076, 1.279, 13.135], [6.624, 2.979, 11.888], [8.358, 1.677, 8.464], [8.595, 7.397, 7.757], [8.01, 4.345, 7.569], [4.381, 6.623, 10.268], [7.079, 8.586, 5.804], [10.185, 0.798, 10.481], [4.397, 6.359, 8.68], [4.321, 5.8, 7.184], [5.916, 8.386, 11.971], [3.038, 1.673, 14.299], [9.146, 8.961, 9.939], [7.51, 5.531, 12.588], [8.259, 6.678, 11.692], [0.946, 1.65, 8.446], [9.354, 7.528, 9.183], [2.76, 8.645, 8.215], [5.945, 1.362, 9.685], [4.091, 0.089, 12.052], [8.089, 6.135, 5.577], [7.242, 4.876, 6.224], [5.577, 9.963, 12.163], [4.387, 1.833, 9.775], [8.22, 0.116, 11.9], [6.336, 0.711, 5.322], [2.904, 6.995, 10.884], [5.328, 7.521, 13.204], [6.229, 2.314, 7.361], [5.266, 7.957, 10.555], [9.039, 5.072, 16.578], [0.662, 1.818, 6.835], [0.393, 9.435, 6.228], [3.767, 2.085, 8.295], [6.037, 2.273, 5.763], [2.039, 2.406, 6.259], [8.977, 3.139, 8.032], [6.831, 1.205, 8.361], [9.524, 9.992, 11.165], [0.237, 0.528, 5.929], [6.647, 10.227, 7.74], [4.456, 2.57, 5.622], [3.451, 2.866, 6.878], [2.902, 9.912, 16.398], [1.895, 8.942, 5.786], [0.548, 2.91, 12.746], [9.952, 2.892, 6.75], [6.951, 3.549, 5.252], [3.434, 4.455, 7.16], [9.718, 8.455, 5.634], [8.378, 7.651, 6.169], [3.678, 0.613, 10.586], [1.038, 2.84, 11.179], [3.227, 8.516, 6.641], [9.856, 9.544, 16.594], [5.243, 5.406, 10.952], [9.705, 2.063, 12.962], [3.613, 6.975, 6.313], [4.887, 4.348, 13.234], [4.268, 3.114, 10.749], [6.135, 9.835, 6.243], [8.645, 6.414, 10.148], [0.512, 7.299, 9.079], [7.496, 8.079, 11.891], [0.296, 9.447, 7.841], [5.799, 5.492, 6.618], [5.309, 3.936, 11.707], [1.587, 9.376, 10.299], [1.984, 0.232, 24.011], [5.818, 8.986, 23.532], [6.947, 7.224, 21.861], [0.615, 0.235, 25.484], [1.686, 7.188, 21.797], [9.82, 1.981, 25.111], [1.983, 7.232, 24.01], [9.82, 8.98, 25.114], [1.742, 0.243, 21.828], [7.282, 8.992, 16.261], [4.394, 0.209, 21.712], [9.714, 7.419, 21.23], [5.864, 7.235, 25.49], [8.263, 7.053, 19.862], [8.675, 0.231, 25.54], [5.644, 5.422, 18.216], [3.095, 1.982, 23.728], [10.815, 5.48, 21.36], [1.735, 1.984, 19.936], [7.175, 8.886, 19.838], [0.616, 7.234, 25.485], [8.675, 3.732, 25.538], [4.568, 8.98, 25.115], [7.232, 7.232, 24.016], [5.889, 4.756, 16.132], [0.568, 5.487, 23.527], [3.071, 0.326, 20.149], [8.343, 1.982, 23.728], [7.643, 6.537, 14.897], [1.882, 4.789, 15.913], [8.195, 3.648, 20.226], [1.983, 3.732, 24.01], [5.676, 9.018, 21.37], [8.675, 7.231, 25.541], [5.864, 0.234, 25.489], [8.344, 5.483, 23.727], [7.99, 3.836, 14.438], [5.522, 1.971, 21.46], [8.346, 8.981, 23.728], [5.864, 3.734, 25.49], [4.567, 5.481, 25.116], [7.13, 3.864, 18.21], [4.697, 9.581, 19.518], [4.568, 1.98, 25.117], [8.23, 0.348, 20.135], [4.42, 7.38, 21.299], [0.569, 8.986, 23.528], [5.817, 5.486, 23.533], [1.754, 5.343, 19.918], [0.615, 3.733, 25.483], [3.423, 3.732, 25.538], [4.29, 5.299, 19.882], [1.704, 3.724, 21.868], [10.802, 1.971, 21.39], [4.225, 2.01, 19.851], [7.233, 0.231, 24.017], [6.975, 0.159, 21.83], [9.693, 3.705, 21.689], [6.946, 3.81, 21.863], [3.423, 0.231, 25.539], [5.526, 5.567, 21.526], [0.568, 1.986, 23.526], [3.097, 8.982, 23.724], [9.654, 0.206, 21.671], [9.82, 5.482, 25.112], [7.232, 3.732, 24.016], [5.817, 1.987, 23.532], [3.004, 3.645, 20.266], [2.111, 10.344, 17.789], [3.422, 7.231, 25.538], [10.953, 9.051, 21.424], [3.095, 5.482, 23.726], [6.801, 5.553, 19.953], [6.953, 1.948, 20.089], [2.934, 7.025, 19.813], [7.785, 1.711, 12.964], [1.602, 7.338, 18.15], [0.678, 8.926, 18.116], [3.658, 4.349, 16.006], [7.872, 3.74, 16.431], [9.413, 2.02, 19.827], [5.804, 8.846, 17.929], [1.762, 2.405, 13.676], [10.531, 9.171, 12.194], [9.17, 5.47, 14.001], [7.519, 0.816, 14.791], [8.63, 7.45, 16.462], [5.825, 5.869, 14.147], [9.625, 6.662, 12.579], [4.397, 3.716, 21.758], [7.428, 0.233, 18.061], [10.223, 6.757, 15.189], [4.465, 9.67, 16.674], [1.783, 7.07, 13.353], [4.546, 7.214, 18.279], [3.925, 6.137, 15.223], [2.045, 8.584, 15.999], [9.357, 5.319, 19.855], [8.294, 0.222, 16.411], [1.956, 8.978, 19.947], [3.852, 2.631, 15.308], [8.799, 2.117, 16.685], [1.769, 8.277, 11.896], [9.52, 7.582, 18.269], [10.104, 9.696, 19.486], [1.817, 6.755, 15.246], [7.051, 6.958, 17.827], [3.024, 9.468, 12.564], [3.896, 4.201, 17.81], [2.585, 0.431, 15.194], [10.601, 4.366, 13.376]]}, "run_times": ["melt and quench of 2 cells with the learned potential PET-MAD, 64 runs (183 atoms): 2,606 to 5,944 s each on 4 vCPUs (AMD EPYC, Intel Xeon).", "r²SCAN relaxation, 127 runs (183 atoms): 111 to 763 s each on 16 vCPUs (AMD EPYC, Intel Xeon).", "HSE06 single point, 4 runs (183 atoms): 611 to 882 s each on 16 vCPUs (AMD EPYC, Intel Xeon)."]}